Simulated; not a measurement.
{"material": "amorphous Hf₇₇Al₂₃ oxide", "nominal_atomic_percent": {"Al": 7.97, "Hf": 26.69, "O": 65.34}, "how_its_cells_were_made": "The learned potential PET-MAD-S 1.6 cooled 6 melts of about 100 atoms (starting temperature 4200 to 4500 K) at 91 to 98 K/ps, with its pressure corrected to DFT's, to 45% of their starting temperature, and then to 300 K in a few ps. VASP, in r²SCAN+rVV10 without spin, then relaxed each glass's atoms and volume at 0 K. Springs kept the hot anions from pairing. So fast a quench leaves more disorder than a real glass has, and the composition may really crystallise or unmix.", "cell": "Number 5 of 6. One cell's values scatter about the glass's.", "atoms_in_the_cell": {"Al": 8, "Hf": 27, "O": 66}, "structure": {"method": "A learned potential's quench, last relaxed in r²SCAN+rVV10 by our DFT code.", "cubic_cell_side_angstrom": 10.816, "positions_angstrom": {"Al": [[5.07, 10.4, 2.76], [6.28, 5.78, 4.36], [9.46, 4.78, 3.58], [4.48, 1.88, 8.7], [6.22, 9.96, 5.59], [7.02, 5.4, 1.92], [7.91, 0.38, 1.18], [6.76, 10.42, 9.19]], "Hf": [[0.83, 7.56, 3.66], [8.83, 10.35, 7.16], [8.38, 8.27, 0.7], [1.73, 2.67, 7.77], [0.28, 5.08, 1.04], [8.75, 7.39, 5.8], [9.9, 7.02, 8.91], [8.94, 10.39, 3.96], [2.01, 10.61, 2.52], [3.37, 2.86, 2.57], [5.79, 2.5, 0.6], [1.33, 8.47, 0.04], [3.54, 8.46, 5.15], [1.78, 1.79, 10.69], [6.89, 2.44, 4.2], [4.04, 4.79, 9.96], [4.06, 10.42, 10.59], [3.47, 0.9, 5.45], [3.88, 3.97, 5.57], [1.79, 6.5, 7.36], [4.42, 7.58, 8.99], [7.37, 5.29, 9.39], [9.2, 4.28, 6.81], [10.22, 2.18, 2.12], [3.57, 5.97, 2.02], [0.38, 1.81, 5.12], [9.37, 2.09, 9.84]], "O": [[9.47, 4.11, 1.91], [0.01, 3.06, 6.73], [2.32, 2.48, 4.53], [5.28, 3.28, 9.43], [7.0, 7.13, 5.1], [5.55, 5.83, 8.84], [8.53, 0.63, 8.76], [3.83, 0.8, 3.33], [10.32, 3.22, 4.03], [6.86, 4.55, 0.4], [3.79, 2.36, 7.15], [9.43, 8.51, 7.48], [5.27, 9.2, 4.1], [7.66, 9.95, 10.63], [9.43, 5.58, 5.18], [2.03, 4.3, 1.73], [2.92, 6.1, 8.96], [5.03, 2.32, 5.08], [5.46, 9.2, 9.55], [0.11, 3.05, 0.29], [4.51, 10.19, 6.19], [7.69, 1.99, 0.23], [3.75, 7.67, 7.04], [8.56, 3.65, 8.74], [0.96, 8.93, 2.19], [0.46, 1.68, 9.06], [2.36, 9.96, 4.53], [3.07, 8.79, 9.89], [2.5, 3.42, 9.55], [3.0, 7.34, 3.46], [1.57, 1.76, 2.0], [1.61, 7.47, 5.56], [8.12, 6.73, 1.84], [3.8, 9.7, 1.7], [10.77, 5.95, 2.96], [4.31, 4.12, 1.04], [5.6, 0.87, 9.63], [10.15, 8.35, 10.67], [7.94, 3.17, 5.77], [7.97, 9.36, 5.48], [1.79, 10.56, 0.37], [8.39, 1.46, 2.88], [0.96, 7.75, 8.85], [10.78, 5.75, 7.52], [9.66, 0.59, 5.73], [2.36, 4.54, 6.81], [4.33, 6.57, 0.22], [1.7, 1.03, 6.51], [8.35, 9.69, 2.22], [5.67, 2.81, 2.58], [1.68, 6.72, 0.96], [6.06, 0.35, 1.52], [6.82, 10.21, 7.4], [5.39, 5.1, 5.68], [7.89, 7.15, 9.86], [3.79, 1.66, 0.72], [5.56, 6.06, 2.74], [9.98, 8.46, 4.39], [8.3, 6.03, 7.57], [3.08, 0.9, 9.2], [6.88, 0.45, 4.54], [0.04, 0.5, 3.48], [9.74, 0.81, 0.71], [3.61, 4.56, 3.68], [7.52, 4.63, 3.53], [10.05, 5.56, 10.24]]}}, "density": {"method": "The volume that VASP's r²SCAN+rVV10 gave after the learned potential's quench.", "known_error": "It was 4% from the measured density (root mean square) in 45 oxide glasses and dense films.", "g_per_cm3": 7.99}, "thermal_conductivity": {"method": "Calculated by the harmonic theory of Allen and Feldman, in r²SCAN+rVV10 without spin, by our plane-wave PAW DFT code. That relaxed the cell's atoms again at its volume, to 0.003 eV/Å, and found its force constants by perturbation theory, at 500 eV and Γ. They were interpolated to 4×4×4 wavevectors, with the long-ranged forces of the Born charges. A mode's diffusivity sums its couplings to the others by the heat flux, and we gave that sum's delta function a Gaussian's standard deviation of 1.2 meV, which is four spacings of the lower half of the modes. The modes have Bose–Einstein statistics, and the structure is frozen at every temperature. Anharmonicity, the long free paths of sound waves, any electrons' heat and a film's interfaces are left out.", "known_error": "It usually reads low, and it failed its check on films. For about 55 bulk oxide glasses at room temperature, it gave a median 0.8 of the measured value, and 0.65 to 1.1 for eight in ten. About a quarter of those were measured as diffusivities, which we multiplied by our own heat capacities. For 19 oxide and nitride films the median was 0.8 too, but that range was 0.5 to 1.6, and it predicted the changes between one laboratory's films no better than assuming none. In–Zn and In–Ga–Zn oxides read 0.45 to 0.75, and no oxide of Hf or Zr could be checked. Other temperatures are nearly unchecked, and the cold values can be much lower still, as Si₃N₄'s was at 100 K.", "at_300_k_w_per_m_k": 0.809, "along_x_y_and_z_at_300_k_w_per_m_k": [0.779, 0.76, 0.889], "by_temperature_w_per_m_k": {"100 K": 0.373, "150 K": 0.525, "200 K": 0.647, "250 K": 0.74, "300 K": 0.809, "400 K": 0.899, "500 K": 0.95, "600 K": 0.982}}, "dielectric_response": {"method": "Perturbation theory in r²SCAN+rVV10 by our DFT code, on a shifted 2×2×2 mesh, with the ions' part from the harmonic modes at Γ. One soft mode can dominate that part in a cell.", "known_error": "These weren't themselves checked against measurements. In 356 oxide cells both constants were a median 2% above those of a method in VASP, whose static constant erred by about 25% against measured oxides. That one was 1.6 to 1.8 times too high for five of nine films with much La or Zr, and only 0.4 to 0.6 of the four highest measured constants, those of Nb₂O₅, SrTa₂O₆, LaLuO₃ and a bismuth borate.", "electronic_dielectric_constant": 3.92, "static_dielectric_constant": 15.0, "mean_born_charges_e": {"Al": 2.99, "Hf": 4.81, "O": -2.33}}, "run_times": ["r²SCAN+rVV10 relaxation, perturbation theory with a field and Allen–Feldman sums in our DFT code (101 atoms): 781 s on 16 vCPUs (AMD EPYC)."]}